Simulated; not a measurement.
{"formula": "MgCdO2", "space_group": "R3m", "property": "electronic permittivity and Born charges", "method": {"name": "HSE06 perturbation theory, with the ions held, on the structure from r²SCAN", "program": "dft", "known_error": "In our tests of HSE06 on 19 crystals without moments, the electronic permittivity was typically 2% from the measured one, and at worst 35% too low."}, "notes": ["The indices and the reflectance, at normal incidence, hold well below the gap and above the vibrations, and the polarisability is by Clausius and Mossotti's relation. A single permittivity is a mean over directions, and the single index and the reflectance follow from the mean electronic permittivity. The principal indices are listed lowest first, and the birefringence is their spread.", "Tensors have x along a and y in the plane of a and b, and a Born tensor is that of the atom at its site's listed position, with a row for each direction of the field. An element's sites are numbered in the structure's order.", "The structure's stability wasn't tested in HSE06.", "The remaining notes are on the crystal's structure and ground state.", "The gap of an oxide of Zn, Cd, In or tetravalent Sn in r²SCAN is often half the real one."], "caution": "Some of these results are doubtful; see the notes after them.", "values": {"electronic_permittivity": 3.55, "refractive_index": 1.89, "principal_refractive_indices": [1.881, 1.881, 1.894], "birefringence": 0.013, "reflectance_below_the_gap": 0.094, "electronic_polarisability_Å3_per_formula_unit": 6.13, "electronic_permittivity_tensor": [[3.54, 0, 0], [0, 3.54, 0], [0, 0, 3.59]], "born_charges_e": [{"site": "Mg", "mean": 1.95, "tensor": [[1.86, 0, 0], [0, 1.86, 0], [0, 0, 2.13]]}, {"site": "Cd", "mean": 2.09, "tensor": [[2.14, 0, 0], [0, 2.14, 0], [0, 0, 1.97]]}, {"site": "O1", "mean": -1.91, "tensor": [[-1.81, 0, 0], [0, -1.81, 0], [0, 0, -2.09]]}, {"site": "O2", "mean": -2.13, "tensor": [[-2.19, 0, 0], [0, -2.19, 0], [0, 0, -2.0]]}]}, "structure": {"cell": {"a": 3.37, "c": 17.02}, "sites": [["Mg", "3a", 0, 0, 0], ["Cd", "3a", 0, 0, 0.4965], ["O", "3a", 0, 0, 0.3676], ["O", "3a", 0, 0, 0.8858]], "relaxed_in": "r²SCAN", "starting_structure": "a calculated one from the Alexandria database"}, "ground_state": {"method": "r²SCAN", "program": "dft", "energy_above_hull_meV_per_atom": 153, "magnetic_order": "none"}, "notes_on_the_results": {"notes": ["Where the gap without exact exchange is narrow or closed, as it is here, HSE06's electronic permittivity can be far off.", "The remaining notes are on the crystal's structure and ground state.", "Another structure of this formula, one from OQMD in space group R-3m, lies 95 meV per atom below the crystal."]}, "run_times": {"this_property": ["HSE06 single point (4 atoms, 196 k-points): 9 s on 16 vCPUs (Intel Xeon).", "HSE06 DFPT permittivity and Born charges with their ground state (4 atoms, 196 k-points, further k-points of its own for the field's response): 43 s on 16 vCPUs (Intel Xeon).", "Together these used 14 vCPU-minutes."]}}